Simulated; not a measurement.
{"formula": "Sr4Ca3Sn3N2", "space_group": "Cmmm", "property": "plasma frequency and Fermi velocity", "method": {"name": "r²SCAN", "program": "The DFT code and BoltzTraP2 26.3.1", "known_error": "In our tests on 28 metals, its plasma frequencies missed the measured ones by 13% in the median and were mostly too high, most of all in the magnets Fe and FeSn, at 1.7 and 2.6 times the measured."}, "notes": ["BoltzTraP2 interpolated the bands from 307 irreducible k-points. The sums over the Fermi surface are at 300 K, without spin–orbit coupling. The plasma frequency is Drude's, unscreened. All electrons are taken to have one mean free path λ, which isn't calculated. Correlations that make electrons heavier are left out."], "structure": {"cell": {"a": 5.144, "b": 25.248, "c": 5.016}, "sites": [["Sr", "4i", 0, 0.1961, 0], ["Sr", "4i", 0, 0.4045, 0], ["Ca", "2a", 0, 0, 0], ["Ca", "4j", 0, 0.0887, 0.5], ["Sn", "2c", 0.5, 0, 0.5], ["Sn", "4j", 0, 0.2899, 0.5], ["N", "4i", 0, 0.0984, 0]], "relaxed_in": "r²SCAN", "starting_structure": "a calculated one from the Open Quantum Materials Database"}, "values": {"plasma_frequency_eV": 1.54, "rms_fermi_velocity_1e5_m_per_s": 4.83, "resistivity_times_mean_free_path_1e-16_ohm_m2": 106, "lowest_plasma_frequency_eV": 0.58, "highest_plasma_frequency_eV": 2.05, "resistivity_times_mean_free_path_along_best_axis_1e-16_ohm_m2": 60.5, "resistivity_times_mean_free_path_along_worst_axis_1e-16_ohm_m2": 596}, "ground_state": {"method": "r²SCAN", "program": "dft", "energy_above_hull_meV_per_atom": 22, "magnetic_order": "none"}, "notes_on_the_results": {"notes": ["The plasma frequency is 2.05 eV along a, 1.59 along c and 0.58 along b, with a root mean square of 1.54. On their own k-mesh, these sums have 0.11 states per eV and atom at the Fermi level.", "The resistivity times λ is 60.5 × 10⁻¹⁶ Ω m² along a, 99.7 along c and 596 along b, with a harmonic mean of 106.", "The remaining notes are on the crystal's structure and ground state.", "Another structure of this formula, one from OQMD in space group Cmmm too but with its atoms arranged differently, lies 20 meV per atom below the crystal."]}, "run_times": {"this_property": ["r²SCAN single point with band energies, 5 runs (12 atoms, 128 k-points): from 16 s (bands at 125 k-points) to 35 s (bands at 320 k-points) on 16 vCPUs, summing to 2.0 min.", "BoltzTraP2, band interpolation and Boltzmann transport, 3 runs (12 atoms): from 2 s (4 bands, 60 irreducible k-points) to 2 s (5 bands, 307 irreducible k-points) on 4 vCPUs (AMD EPYC), summing to 6 s.", "Together these used 33 vCPU-minutes."]}}